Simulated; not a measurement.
{"film": "Mo3Si", "face": "Mo₃Si(110)", "precursor": "MoO2Br2", "co_reactants": ["Si2Cl6", "H2"], "about": "A calculated cycle of thermal atomic layer deposition (ALD), in growth on one face of the film itself, so it says nothing of nucleation on another material. Its values are calculated, and use a measurement only where they say so. The precursor and the process may never have been tried, and volatility wasn't calculated. * marks an adsorbed species, (g) a gas and (s) a solid. Formulas show which atoms are joined, and no multiple bonds.", "caveat": "In rev-vdW-DF2's tests of this slab with Cl, CO and an adatom, a finer k-mesh than the energies' moved an energy of adsorption by up to 0.008 eV (0.5%), a wider cell (where the site was the same) by 0.005 eV (0.3%), and more held layers by 0.05 eV (3.1%), where the percentages are of those energies' mean size.", "series": ["Thermal ALD on Mo₃Si(110) with Si2Cl6 and then H2, in which the metal's precursor changes", "Thermal ALD on Mo₃Si(110) from MoO2Br2, in which the co-reactant changes", "Thermal ALD from MoO2Br2 and Si2Cl6 and then H2, in which the film or its face changes"], "conditions": "MoO2Br2 at 10 Pa for 2 s, then Si2Cl6 at 100 Pa for 10 s, then H2 at 100 Pa for 10 s, each followed by 5 s in vacuum.", "method": {"slab": "The slab was cut from the crystal at rev-vdW-DF2's lattice (a = 4.891 Å), and is 6.7 Å thick, with its lowest 44% of atoms held and Si outermost. In rev-vdW-DF2 it had the lowest surface energy of 15 endings of 5 low-index faces that aren't polar, each in its smallest cell, at chemical potentials midway between those of the film's equilibria with its two neighbouring solids.", "dft": "Plane-wave PAW DFT in our DFT code. Each adsorbed fragment and each step was calculated alone on a slab about 11 to 14 Å wide. Learned potentials proposed poses and paths, and rev-vdW-DF2 gave the structures and the adsorbates' harmonic vibrations. r²SCAN+rVV10, optB88-vdW and RPBE are single points on those. optB88-vdW is close kin to rev-vdW-DF2, so their agreement shows little. RPBE has no dispersion, and can leave a molecule unbound on those structures, which acts as a false barrier to its landing, so its kinetics means little for bulky precursors.", "network": "The steps were listed by rule: the loss of each ligand, the scissions of small fragments, chosen transfers of H and of ligands, and the ways to volatile products. A step outside that list may be faster. A metal complex or silane that any of our cycles doses is taken only in the pose in which it lands, even where a step makes it on the face. Some have a form that is lower by 0.2 to about 2 eV, so such a step can be far too slow.", "rates": "Harmonic transition-state theory, on the adsorbates' own modes less a saddle's lowest, with those under 50 cm⁻¹ raised to that, and ideal gases with their full entropy. There's no tunnelling, and equivalent paths count once. Diffusion and a molecule's landing in its adsorbed state are assumed to have no barrier. An atom joins or leaves a solid, with no barrier, as a bare adatom. On a flat face a lone one usually lies well above the solid, so the last ligand may leave more easily at a real step or island. A metal atom can also do so with one of the face's O, as at a kink, and in a further run with one halogen. Either can give etching, which may or may not be real. Where DFT's layers of a compound film's own elements, or of Al or Zn, gather into islands, atoms also pass straight between those and the solids, which can speed etching as well as growth, though a step's values are a lone adatom's. Other atoms first have to leave theirs.", "simulation": "Our own mean-field rate equations, with 15 sites a nm² and nothing fitted to measurements, ran from the clean face for up to 100 cycles. Residues can go on building up for thousands, so even a growth that isn't marked as still changing may later fall, or stop. By-products never return, one with a metal, Si or B but no C or H leaves no faster than its vapour pressure in that functional allows (where it isn't also a reactant, and the calculated solids and 100 Pa of O2 can make it up; RPBE's is often many powers of ten above the others', and can give false etching), and the face keeps its structure. In a cycle, residues stay on top and block the face, and a solid that their chemical potentials favour is only noted. The precursor was also run by itself, on the steps that all its cycles on this face share, and once more with its metal's carbides, nitrides, oxides and phosphides free to grow and one atomic layer of the film within reach. Any carbon of its own can also become graphite, with no barrier, in a third such run, and in no other. In those three its own O, and its N except on a nitride, are crowded as its other fragments are. No other solid has a surface of its own, so the model can miss the growth of an oxide that ends a real window. The cycles ended sooner only where they repeated exactly, or were very slow to integrate. Any others are marked as still changing if their deposit varied by over 5% plus 0.005 atoms a nm² in the last 30, unless they swing. A swing's mean can depend on the time steps. The metal and each calculated compound of the film's two elements can grow, with no barrier to nucleation or to mixing, though a bare metal atom reaches a compound only through its pure solid, and one atomic layer of the earlier film can react in each cycle, or in the whole of a reactant's run by itself. Many windows rest on that depth. Si or B that nothing takes up stays adsorbed, so its dose limits itself by assumption. Bare foreign adatoms that are under 1e-20 a site name no solid, unless the face also holds islands of them, or bare carbon chains.", "crowding": "A fragment's binding weakens as in DFT's layers of it, or of one with the same two or more atoms other than H, and steeply beyond the densest, which a small cell can make too sharp for a large ligand. Any other, and NH3, is raised by the layer's spreading pressure times its van der Waals footprint, and if it's volatile by at most its binding. Any attraction in DFT's layers is left out, unless single atoms gather into islands. A gas with a calculated vapour pressure counts as volatile above 1e-4 Pa, a sharp switch that can itself start or stop the growth. Only this cycle's own layers lend their curves, so another cycle on this face may crowd the same fragment differently. A molecule that may lie on top of the layer takes almost no room, so one that evaporates slowly can pile up past a layer. A metal complex's saddle is raised as its reactants are, and any other by the mean of its two sides. There are no hydrogen bonds between unlike species, so NH3 and H2O are hindered too much. In 5678 of our rev-vdW-DF2 calculations of a fragment or a saddle in a layer of another, made after this rule was chosen, the mean rise was 0.52 eV, and 0.80 eV by this rule, whose mean error was 0.50 eV (77% of the rises' mean size). 40% of those layers were of O, CO, Cl or F, and 75% on pure metals. A full layer can jam, since a step's products need their whole size in it, which can give a false lack of growth. Growth can be very sensitive to those sizes: making one residue 7% smaller cut one cycle's a hundredfold, and giving fragments that differ only in H their own sizes, in place of one, moved some onsets by over 200 K, in several functionals alike. The model also assumes that H crowds only H, that bare metal atoms crowd only each other, that a co-reactant's own O, N, halogen, Si, B, Al or Zn species crowd only each other (but for O beside a halide or oxide precursor), and that all the rest crowd each other. In DFT's layers those groups do crowd each other. The assumption stands in for a real layer's defects and for reactions on top of it, so the groups' amounts can add up to more than a real face holds. One further run has a single group."}, "checks_against_measurements": ["This model missed our pass mark against published processes (70% of each outcome right, and temperatures within 50 K, better than guessing their median and 75% in order). So did an earlier version, whose cases guided its changes. It ran at its own doses, on flat faces, and is fitted to no case, but wasn't built blind to any. Growth counted, self-limited or not, at any temperature that the paper tried, unless one foreign solid stayed favoured. The figures are rev-vdW-DF2's. Its new cases are too few for a pass. Of 6 processes that grew the metal, it grew it in 3, but all of those are just old cases with one more dose. In 6 that grew an oxide or a nitride, it grew no metal, but nothing else either. For 7 precursors, its temperatures of decomposition were a mean 219 K from the published ones (42% of the absolute temperature; +162 K with its sign), or 120 K (23%; +40 K) if their carbon can become graphite, against 85 K for guessing their median. Many of the published ones are only upper bounds, and one is disputed. On the old cases, which are no test of the changes, it grew the metal in 19 of the 24 that did (RPBE in 4, and rev-vdW-DF2 in 2 if every adsorbate crowds every other), and wrongly in 3 of the 11 that didn't. It was off by 78 K (16%; +58 K) in 18 lowest reported temperatures of growth, against 47 K for guessing, and by 267 K (50%; +255 K) in 8 of decomposition, or 126 K (24%; +37 K) with graphite, against 86 K. Temperatures outside 50 to 650 °C count as those ends, and without graphite 9 of the 15 precursors didn't decompose below 650 °C. Most of the processes that grew the metal burn the ligands of Ru, Rh or Ir, and none confirms the model's growth from a chloride, or of a silicide or an aluminide.", "Against the tabulated enthalpies of 26 whole reactions of 12 precursors (halides, carbonyls and RuO₄), for each molecule of precursor, the mean absolute error was 1.57 eV (47% of the mean size) in rev-vdW-DF2, 1.59 (47%) in r²SCAN+rVV10, 1.94 (57%) in optB88-vdW and 1.76 (52%) in RPBE. Every one was too far uphill in every method, so the methods' spread doesn't show this error. VASP repeated three of them in all but RPBE, and was a further 0.05 to 0.36 eV uphill (2% to 13% of the error). In rev-vdW-DF2, 93 differences between them of over 0.3 eV (5.1 on average) were 15% off, and 95% had the right sign. So rev-vdW-DF2 missed our pass mark (0.5 eV and 15%). For 3 that burn two precursors' ligands, the mean absolute error was 5.53 eV (8.9% of the mean size) in rev-vdW-DF2, 4.46 (7.1%) in r²SCAN+rVV10, 5.67 (9.1%) in optB88-vdW and 4.88 (7.8%) in RPBE. So rev-vdW-DF2 missed our pass mark (the same).", "Against 15 barriers of small molecules on Ru, Rh, Ir and NiAl, derived from measurements (three are those of functionals that match molecular beams, one of them RPBE), the mean absolute error was 0.41 eV (46% of the mean size) in rev-vdW-DF2, 0.50 (55%) in r²SCAN+rVV10, 0.35 (39%) in optB88-vdW and 0.16 (18%) in RPBE. On average rev-vdW-DF2 put the 7 from the gas 0.56 eV (77%) too low, the 5 splittings on the surface 0.29 eV (31%) too low and the 3 recombinations 0.28 eV (22%) too high. In rev-vdW-DF2, 29 differences between them of over 0.2 eV (0.87 on average) were 58% off, and 86% had the right sign. So rev-vdW-DF2 missed our pass mark (0.2 eV and 25%, with differences under 50% off and 85% right in sign). RPBE met it. Trends between faces are barely tested. No measured case had a halogen, a precursor or a large ligand, or was on Mo or a silicide.", "Against 9 binding energies of H, O and small molecules on Ru, Rh and Ir, derived from measurements, the mean absolute error was 0.33 eV (29% of the mean size) in rev-vdW-DF2, 0.49 (43%) in r²SCAN+rVV10, 0.33 (29%) in optB88-vdW and 0.29 (25%) in RPBE. In rev-vdW-DF2, all of them were too strong. RPBE's error is mostly that of NH₃ and two alkanes, which it binds too weakly or not at all. In rev-vdW-DF2, 7 differences between them of over 0.2 eV (0.61 on average) were 25% off, and 100% had the right sign. So rev-vdW-DF2 missed our pass mark (0.2 eV and 25%, with differences under 50% off and 85% right in sign). Trends between faces are barely tested. No measured case had a halogen, a precursor or a large ligand, or was on Mo or a compound."], "this_network": {"fragments": 79, "steps": {"with a saddle": 117, "with no saddle on their lowest proposed path": 6, "with an estimated top": 4, "dropped, since a fragment of theirs falls apart by itself": 2, "left out for want of a value": 1}, "layers": 10, "left_out": ["SiBr* + H* → HBr* + Si*"]}, "how_steps_are_given": "Each functional's list is the reaction energy and the barrier (electronic, in eV), and log10 of the rate constant per second at 200, 300 and 400 °C. All are for the bare face, and count from reactants that lie apart, so crowding changes them. A rate is the constant times each reactant's coverage, and a landing's is for one site at its dose's pressure. The bonds and the prefactor are rev-vdW-DF2's, and the prefactor goes with the electronic barrier at 300 °C. The lists of fastest steps rank only scissions, chosen transfers and desorption, and not additions or most other reverse steps, which may be faster.", "competing_reactions": {"fastest_steps_of_each_reactant_and_ligand": {"MoO2Br2*": [{"step": "MoO2Br2* → MoO2Br* + Br*", "values": "as above"}, {"step": "MoO2Br2* → MoOBr2* + O*", "rev-vdW-DF2": [0.08, 0.77, 5.3, 6.7, 7.7], "r²SCAN+rVV10": [0.15, 0.82, 4.7, 6.2, 7.3], "optB88-vdW": [0.08, 5.4, 6.8, 7.8], "RPBE": [0.0, 0.71, 5.9, 7.2, 8.1], "bonds_at_the_saddle": "Mo–O 2.70 Å", "log10_prefactor": 13.4}, {"step": "MoO2Br2* + Si* → MoO2Br* + SiBr*", "rev-vdW-DF2": [0.32, 1.0, 1.9, 3.8, 5.1], "r²SCAN+rVV10": [0.29, 0.94, 2.6, 4.3, 5.5], "optB88-vdW": [0.26, 1.01, 1.8, 3.7, 5.0], "RPBE": [-0.28, 4.4, 5.8, 6.8], "bonds_at_the_saddle": "Mo–Br 4.40 Å, Br–Si 2.31 Å", "log10_prefactor": 12.5}, {"step": "MoO2Br2* → MoO2Br2(g)", "rev-vdW-DF2": [3.38, 3.38, -16.5, -10.4, -6.2], "r²SCAN+rVV10": [3.62, 3.62, -19.1, -12.5, -8.0], "optB88-vdW": [3.34, 3.34, -16.1, -10.1, -5.9], "RPBE": [1.33, 1.33, 5.3, 7.6, 9.2], "log10_prefactor": 19.3}], "Si2Cl6*": [{"step": "Si2Cl6* → 2 SiCl3*", "values": "as above"}, {"step": "Si2Cl6* → SiCl2SiCl3* + Cl*", "note": "Its top is the highest of several saddles.", "rev-vdW-DF2": [-1.39, 0.02, 11.9, 12.0, 12.0], "r²SCAN+rVV10": [-1.23, 0.07, 11.5, 11.6, 11.7], "optB88-vdW": [-1.33, 0.05, 11.6, 11.7, 11.8], "RPBE": [-1.27, 0.13, 10.8, 11.1, 11.2], "bonds_at_the_saddle": "Si–Cl 2.13 Å", "log10_prefactor": 12.2}, {"step": "Si2Cl6* → Si2Cl6(g)", "rev-vdW-DF2": [0.66, 0.66, 10.9, 11.9, 12.6], "r²SCAN+rVV10": [0.71, 0.71, 10.4, 11.5, 12.3], "optB88-vdW": [0.74, 0.74, 10.0, 11.2, 12.0], "RPBE": [-0.93, 0.0, 13.0, 13.1, 13.1], "log10_prefactor": 17.7}], "H2*": [{"step": "H2* → H2(g)", "rev-vdW-DF2": [0.38, 0.38, 11.6, 12.2, 12.5], "r²SCAN+rVV10": [0.45, 0.45, 10.9, 11.5, 12.0], "optB88-vdW": [0.32, 0.32, 12.2, 12.6, 12.9], "RPBE": [0.16, 0.16, 13.0, 13.1, 13.1], "log10_prefactor": 15.5}, {"step": "H2* → 2 H*", "rev-vdW-DF2": [0.2, 0.24, 10.7, 11.1, 11.3], "r²SCAN+rVV10": [0.16, 0.26, 11.1, 11.4, 11.6], "optB88-vdW": [0.27, 0.27, 9.9, 10.4, 10.7], "RPBE": [0.3, 0.3, 9.7, 10.2, 10.6], "bonds_at_the_saddle": "H–H 1.39 Å", "log10_prefactor": 13.2}, {"step": "H2* + O* → OH* + H*", "values": "as above"}]}, "the_precursor_alone": {"about": "One dose and purge of the precursor on the clean face at 400 °C, in rev-vdW-DF2's simulation.", "gases_given_off_less_taken_up_per_nm2": {"MoO2Br2(g)": -10, "MoOBr3(g)": 6.9, "SiBr4(g)": 0.027, "MoBr4(g)": 0.017}, "left_on_each_nm2": {"O*": 14, "SiO*": 0.15}, "one_of_its_routes": "MoO2Br2(g) → 1/3 Mo(s) + 2/3 MoOBr3(g) + 4/3 O*", "steps": [{"step": "MoO2Br2(g) → MoO2Br2*", "values": "as above"}, {"step": "MoO2Br2* → MoOBr2* + O*", "times": "2/3", "values": "as above"}, {"step": "MoO2Br2* → MoO2Br* + Br*", "times": "1/3", "values": "as above"}, {"step": "MoO2Br* → MoOBr* + O*", "times": "1/3", "rev-vdW-DF2": [0.16, 0.79, 4.8, 6.2, 7.3], "r²SCAN+rVV10": [0.15, 0.81, 4.6, 6.1, 7.2], "optB88-vdW": [0.14, 5.1, 6.5, 7.5], "RPBE": [0.07, 0.67, 6.1, 7.3, 8.2], "bonds_at_the_saddle": "Mo–O 2.67 Å", "log10_prefactor": 13.2}, {"step": "MoOBr* → MoO* + Br*", "times": "1/3", "rev-vdW-DF2": [0.54, 0.61, 5.9, 7.1, 7.9], "r²SCAN+rVV10": [0.69, 0.78, 4.1, 5.5, 6.5], "optB88-vdW": [0.56, 0.61, 5.9, 7.0, 7.8], "RPBE": [0.56, 0.66, 5.4, 6.6, 7.5], "bonds_at_the_saddle": "Mo–Br 4.08 Å", "log10_prefactor": 12.4}, {"step": "MoOBr2* + Br* → MoOBr3*", "times": "2/3", "note": "Its lowest proposed path had no saddle. Any further barrier is the height of a pose on that path over the lowest one.", "rev-vdW-DF2": [0.24, 0.27, 9.4, 9.9, 10.3], "r²SCAN+rVV10": [0.21, 0.26, 9.5, 10.0, 10.3], "optB88-vdW": [0.22, 0.22, 9.9, 10.3, 10.6], "RPBE": [0.4, 0.4, 8.0, 8.8, 9.4], "log10_prefactor": 12.3}, {"step": "MoOBr3* → MoOBr3(g)", "times": "2/3", "rev-vdW-DF2": [3.6, 3.6, -17.9, -11.4, -6.8], "r²SCAN+rVV10": [3.63, 3.63, -18.2, -11.7, -7.1], "optB88-vdW": [3.53, 3.53, -17.1, -10.7, -6.3], "RPBE": [1.49, 1.49, 4.6, 7.2, 9.0], "log10_prefactor": 20.3}, {"step": "MoO* → Mo(s) + O*, as at a kink, with no saddle by assumption", "times": "1/3", "values": "as above"}]}, "by_thermodynamics": {"about": "Each reactant's most favourable overall reaction by itself or with the film, whatever its rate, among the calculated solids and this network's gases, by rev-vdW-DF2's free energy at 300 °C.", "MoO2Br2": {"reaction": "Mo3Si(s) + MoO2Br2(g) → MoBr2(s) + SiO2(s) + 3 Mo(s)", "electronic energy, and free energy at 200, 300 and 400 °C with each gas at 1 bar, in eV": {"rev-vdW-DF2": [-3.7, -2.48, -2.25, -2.02], "r²SCAN+rVV10": [-4.28, -3.05, -2.82, -2.59], "optB88-vdW": [-4.12, -2.89, -2.66, -2.43], "RPBE": [-2.05, -0.83, -0.59, -0.36]}, "agreement": "The functionals agree on the sign at 300 °C, where they differ by up to 2.23 eV, or 107% of its mean size."}, "Si2Cl6": {"reaction": "5/8 Mo3Si(s) + Si2Cl6(g) → 3/8 Mo5Si3(s) + 3/2 SiCl4(g)", "electronic energy, and free energy at 200, 300 and 400 °C with each gas at 1 bar, in eV": {"rev-vdW-DF2": [-0.46, -0.73, -0.78, -0.82], "r²SCAN+rVV10": [-0.54, -0.81, -0.86, -0.91], "optB88-vdW": [-0.35, -0.62, -0.67, -0.72], "RPBE": [-0.49, -0.81, -0.86]}}, "H2": "none"}, "decomposition_in_the_gas": {"method": "Single points in Gaussian bases in our DFT code, on PBE0-D3(BJ) structures, for the single steps that a search with the learned potential OrbMol-v2 found likeliest. Saddles have transition-state theory's rates, and bonds that break without one a ceiling, from rejoining at every collision. The rates are for 10 Pa of the vapour in 100 Pa of N2, and are forward ones alone, so less is lost where the products rejoin. Surfaces, chains and routes of several steps aren't counted, and can be far faster. Against 5 measured rates of silanes' and aluminium alkyls' eliminations at high pressure, the rates were off by a mean factor of 18.1 in ωB97M-V, 19.8 in PBE0-D3(BJ) and 86.0 in r²SCAN-D4. As free-energy barriers, in ωB97M-V, 8 differences between them of over 0.2 eV (0.68 on average) were 29% off, and 100% had the right sign. So ωB97M-V missed our pass mark (tenfold, with differences under 50% off and 85% right in sign). No transition metal's rate was checked, nor the slowing at low pressure. These rates aren't in the simulation.", "MoO2Br2": {"fastest_at_400_°C": "MoO2Br2 → MoO2Br + Br", "log10 of a ceiling on the calculated channels' forward rate per second at 200, 300 and 400 °C": {"ωB97M-V": [-20.3, -14.4, -10.3], "PBE0-D3(BJ)": [-22.4, -16.1, -11.7], "r²SCAN-D4": [-24.1, -17.5, -12.9], "ωB97M(2)": [-22.9, -16.5, -12.0], "CCSD(T)": [-22.0, -15.8, -11.5]}}, "Si2Cl6": {"fastest_at_400_°C": "Si2Cl6 → SiCl4 + SiCl2", "log10 of the calculated channels' forward rate per second at 200, 300 and 400 °C": {"ωB97M-V": [-7.2, -3.5, -1.0], "PBE0-D3(BJ)": [-7.7, -3.9, -1.3], "r²SCAN-D4": [-7.7, -4.0, -1.3], "ωB97M(2)": [-8.3, -4.4, -1.7], "CCSD(T)": [-8.8, -4.8, -2.1]}}, "H2": {"fastest_at_400_°C": "H2 → 2 H", "log10 of a ceiling on the calculated channels' forward rate per second at 200, 300 and 400 °C": {"ωB97M-V": [-39.8, -31.6, -25.8], "PBE0-D3(BJ)": [-38.0, -30.1, -24.5], "r²SCAN-D4": [-39.4, -31.3, -25.6], "ωB97M(2)": [-39.8, -31.6, -25.8], "CCSD(T)": [-40.2, -31.9, -26.1]}}}}, "simulated_growth": {"about": "Simulated every 25 °C. Growth is the metal's atoms a nm² in the last cycle, and counts from 0.15. It's unlimited, as in chemical vapour deposition, if it's over 30 or if a dose of the precursor by itself still deposits over a quarter as much after 200 to 1,900 s of it, on the shared steps, which lack any traps or routes that this cycle's add. That deposit may then still be changing, by tenfold or more. What one reactant deposits otherwise is named at about that share, and etching is a net loss of the metal. Such rates assume an endless supply of gas. Self-limited growth needn't be saturated, since the cycle may clear the residues that stop a reactant by itself. A window is where growth is self-limited, the metal's share of the deposit is within 9 at.% of the film's, the precursor doesn't go on depositing with its residues, and no foreign solid is named. One is named only if it's favoured at the end of every dose (in unlimited growth, of the precursor's), among the elements and the incomplete set of compounds, nearly all binary, that were calculated. The face also has to hold over one atom a nm² of each of its foreign elements, even if only in whole ligands, so a solid may be favoured within a window too. Of several, the one that gains most for each of its atoms is named, though another may be more stable. Where the cycles swing, and no solid passes that test in all of them, one that passes it in over half of them is named. All four functionals put every checked deposition from a halide, a carbonyl or RuO4 too far uphill, by about half of its enthalpy's mean size, so a lack of growth, or etching, may be false even where they agree.", "doubt": "SiO leaves as fast as its vapour pressure in the model allows at 550 to 650 °C in rev-vdW-DF2; 575 to 650 °C in optB88-vdW; 425 °C in RPBE. That rate is an upper bound, and the pressure can be several powers of ten off, so any etching, onset or end of growth there is unsure. In rev-vdW-DF2 at 300 to 400 °C a dose converts or removes nearly all of the main solid in the one layer within reach, so with a deeper reach it might go on. Near or below the simulated amounts of O*, DFT's layers rebuild the face or react, so their saturation is unsure, and a real face may go on reacting.", "rev-vdW-DF2": {"°C": [100, 150, 200, 250, 300, 350, 400], "Mo from the precursor alone": [0.0074, 0, 0, 0, -0.015, 0, 0]}, "r²SCAN+rVV10": {"°C": [100, 150, 200, 250, 300, 350, 400], "Mo from the precursor alone": [0, 0.021, 0, 0, 0, 0, 0]}, "optB88-vdW": {"°C": [100, 150, 200, 250, 300, 350, 400], "Mo from the precursor alone": [0.0074, 0, 0, 0, 0, 0, 0]}, "RPBE": {"°C": [100, 150, 200, 250, 300, 350, 400], "Mo from the precursor alone": [0, 0, 0, 0, 0, 0, -0.029]}, "rev-vdW-DF2, if every adsorbate crowds every other": {"50 to 275 °C": "no growth of Mo3Si, with solid SiO2 favoured", "300 to 375 °C": "self-limited growth, off the film's composition, with solid SiO2 favoured", "400 to 600 °C": "self-limited growth, off the film's composition", "625 to 650 °C": "etching; a dose converts or removes nearly all of the main solid within reach, so the amounts may depend on that assumed depth"}, "rev-vdW-DF2, if a metal atom can join or leave the film with one halogen, as at a kink": {"50 to 200 °C": "no growth of Mo3Si, with solid SiO2 favoured", "225 °C": "self-limited growth, off the film's composition, with solid SiO2 favoured", "250 to 275 °C": "self-limited growth, with solid SiO2 favoured", "300 to 325 °C": "self-limited growth, off the film's composition, with solid SiO2 favoured; a dose converts or removes nearly all of the main solid within reach, so the amounts may depend on that assumed depth", "350 to 375 °C": "self-limited growth, off the film's composition, with solid SiO2 favoured", "400 to 425 °C": "self-limited growth, off the film's composition, with solid SiO2 favoured; a dose converts or removes nearly all of the main solid within reach, so the amounts may depend on that assumed depth", "450 to 475 °C": "self-limited growth, with solid SiO2 favoured", "500 to 525 °C": "etching", "550 to 650 °C": "etching; a dose converts or removes nearly all of the main solid within reach, so the amounts may depend on that assumed depth"}}, "simulated_window_up_to_400_°C": {"rev-vdW-DF2": "none", "r²SCAN+rVV10": "none", "optB88-vdW": "none", "RPBE": "none", "agreement": "No functional has one.", "rev-vdW-DF2, if every adsorbate crowds every other": "none", "rev-vdW-DF2, if the steps whose tops weren't found have no barrier": "none", "rev-vdW-DF2, if a metal atom can join or leave the film with one halogen, as at a kink": "none", "self-limited growth, without the window's other conditions": {"rev-vdW-DF2": "225 to 400 °C", "r²SCAN+rVV10": "275 to 400 °C", "optB88-vdW": "300 to 400 °C", "RPBE": "375 to 400 °C"}}}